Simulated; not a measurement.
{"formula": "FrScPo2", "space_group": "P6_3/mmc", "property": "spin–orbit splittings at the band edges", "method": {"name": "r²SCAN with spin–orbit coupling", "program": "dft", "known_error": "In our tests on 11 semiconductors with no atom heavier than tellurium, r²SCAN's split-off energies were typically 5% under the measured ones (in Carrier and Wei, arXiv:cond-mat/0403409), while its gaps are usually too narrow, and its spin splittings have had only one test against measurement (Sakano et al., arXiv:1205.3005)."}, "notes": ["The bands, and so the gap, were made self-consistent with spin–orbit coupling, with no atom moved.", "The crystal has an inversion, which with time reversal keeps every level twofold, so no band's spins are split.", "The remaining notes are on the crystal's structure and ground state.", "Nearly all the compounds of Fr and Po from which the hull is built are copies of like elements' compounds, so a missing competing phase is likelier than usual.", "The ground state's two gaps alone don't show whether spin–orbit coupling has inverted the bands.", "Without spin–orbit coupling, the gap in r²SCAN+rVV10 of a compound of Pb, Bi or Po can be far wider than the real one, as it is in PbTe and Bi₂Te₃.", "With spin–orbit coupling a gap in r²SCAN+rVV10 is usually too narrow, unless the bands are inverted, so it needn't be nearer the real one than the gap without."], "caution": "Some of these results are doubtful; see the notes after them.", "values": {"r²SCAN_gap_without_the_coupling_eV": 0.96, "r²SCAN_gap_with_the_coupling_eV": 0.18, "valence_top_at": "Γ", "conduction_bottom_at": "M", "valence_spin_splitting_meV": 0, "valence_spin_splitting_coefficient_α_eV_Å": 0, "conduction_spin_splitting_meV": 0, "conduction_spin_splitting_coefficient_α_eV_Å": 0}, "structure": {"cell": {"a": 4.432, "c": 18.246}, "sites": [["Fr", "2c", "1/3", "2/3", 0.25], ["Sc", "2a", 0, 0, 0], ["Po", "4f", "1/3", "2/3", 0.5905]], "relaxed_in": "r²SCAN+rVV10", "starting_structure": "a guess, made by putting other elements into another crystal's structure, with its cell estimated from like compounds, by learned potentials and a fit to DFT's volumes"}, "ground_state": {"method": "r²SCAN+rVV10", "program": "dft", "energy_above_hull_meV_per_atom": 0, "magnetic_order": "none"}, "notes_on_the_results": {"notes": ["In so narrow a gap the coupling may have inverted the bands, which this calculation doesn't check.", "Without the coupling, neither edge is a threefold level that lies clear of the other bands, so no split-off energy is given."]}, "run_times": {"this_property": ["r²SCAN single point, 2 runs (8 atoms): 16 s (50 k-points) and 27 s (162 k-points) on 4 vCPUs (Intel Xeon).", "r²SCAN single point with band energies, 2 runs (8 atoms, 98 k-points): 24 s (bands at 8 k-points) and 46 s (bands at 53 k-points) on 4 vCPUs (Intel Xeon).", "r²SCAN+SOC single point with band energies (8 atoms, 72 k-points, with a search for the band edges over many further k-points): 3.1 min on 16 vCPUs (Intel Xeon).", "Together these used 57 vCPU-minutes."]}}